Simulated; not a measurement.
{"formula": "CrCoNi2", "space_group": "I-4m2", "property": "magnetic ground state among collinear orders", "method": {"name": "r²SCAN", "program": "dft", "known_error": "On metals of V to Ni other than oxides and halides in our tests, it told rightly whether a magnet has a net moment or is an antiferromagnet in 82 of 96, made strong magnets' net moments 14% too large on average, and gave moments to 13 of 22 that have no magnetic order. Its competing phases and elements may have used any of our builds. Put on one zero, their energies agreed within 0.13 meV per atom in nine of ten, but about one magnetic run in fifty ended in another state."}, "notes": ["The moments are spins alone, and a site's is that within a sphere whose radius is about 0.4 of its atom's shortest bond.", "A label such as Ni1 counts that element's sites, in the structure's order.", "The polarisation is averaged over about 0.1 eV.", "Moments that are too large can reverse the polarisation's sign, as they do in iron.", "r²SCAN puts the magnetic metals Cr, Fe and Co too low in energy beside many of their compounds, so one that has been made can seem unstable, most of all where that element is among its competing phases.", "In our tests r²SCAN made most magnetic metals' net moments too large, a few by over half. A weak moment can be several times too large, and even a large one may not be real."], "caution": "Some of these results are doubtful; see the notes after them.", "values": {"magnetic_order": "ferrimagnetic", "kind_of_order_is_decided_in_this_method": true, "net_moment_μB_per_formula_unit": 0.6, "magnetisation_T": 0.16, "site_moments_μB": {"Cr": 2.46, "Co": -1.61, "Ni1": -0.3, "Ni2": -0.29}, "spin_polarisation_at_fermi_level_percent": 66, "list_of_orders": [{"order": "the ground state's order (spins opposed in all of the Co–Cr pairs at 2.51 Å and none of the Cr–Cr pairs at 3.50 Å)", "energy_meV_per_magnetic_atom": -157}, {"order": "spins opposed in half of the Co–Cr pairs at 2.51 Å and none of the Cr–Cr pairs at 3.50 Å", "energy_meV_per_magnetic_atom": -118}, {"order": "spins opposed in 3/4 of the Co–Cr pairs at 2.51 Å and half of the Cr–Cr pairs at 3.50 Å", "energy_meV_per_magnetic_atom": -115}, {"order": "parallel spins (1.5 μB on Cr and 1.3 μB on Co)", "energy_meV_per_magnetic_atom": 0}]}, "structure": {"cell": {"a": 3.505, "c": 7.169}, "sites": [["Cr", "2a", 0, 0, 0], ["Co", "2c", 0, 0.5, 0.25], ["Ni", "2b", 0, 0, 0.5], ["Ni", "2d", 0, 0.5, 0.75]], "relaxed_in": "r²SCAN", "starting_structure": "a calculated one from the Alexandria database"}, "ground_state": {"method": "r²SCAN", "program": "dft", "energy_above_hull_meV_per_atom": 110}, "notes_on_the_results": {"notes": ["By their coarse meshes of k-points, the list's energies can be several meV off.", "Spins are opposed in all of the Co–Cr pairs at 2.51 Å and in none of the Co–Co pairs at 3.50 Å.", "This is the lowest state found from 23 collinear starts. The list's distances and energies, per Cr or Co atom, are from rougher runs with fewer k-points, on one structure close to the final one. With the two compared states relaxed and with the full k-points, this state lies 142 meV per Cr or Co atom below parallel spins. The list leaves out further states, from −79 up."]}}